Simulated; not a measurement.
{"formula": "Sr2SnBiP", "space_group": "P2_1/m", "property": "relaxed structure and formation energy", "method": {"name": "r²SCAN+rVV10", "program": "dft", "known_error": "On compounds with a large volume per atom in our tests, it missed measured formation enthalpies by 0.06 eV per atom and volumes by 1.7% on average. Its competing phases and elements may have used any of our builds. Put on one zero, their energies agreed within 0.13 meV per atom in nine of ten, but about one magnetic run in fifty ended in another state."}, "notes": ["The values with spin–orbit coupling rest on a further run, with no atom moved. All the others leave it out.", "The hull is built from a list of measured and predicted phases of these elements, in the same method. Most of those were relaxed by a learned potential and then loosely by DFT, which in a few left the potential's cell as it was.", "Without spin–orbit coupling, which lowers free atoms of Tl, Pb, Bi and Po, the cohesive energy is too high.", "A label such as Sr1 counts that element's sites, in the structure's order.", "Our list of phases has no other structure of this formula, so none was compared.", "Its two gaps alone don't show whether spin–orbit coupling has inverted the bands.", "Without spin–orbit coupling, the gap in r²SCAN+rVV10 of a compound of Pb, Bi or Po can be far wider than the real one, as it is in PbTe and Bi₂Te₃.", "With spin–orbit coupling a gap in r²SCAN+rVV10 is usually too narrow, unless the bands are inverted, so it needn't be nearer the real one than the gap without."], "caution": "Some of these results are doubtful; see the notes after them.", "values": {"formation_energy_eV_per_atom": -0.89, "energy_above_hull_meV_per_atom": 54, "cohesive_energy_eV_per_atom": 3.58, "band_gap_eV": 0.45, "gap_is_direct": false, "least_direct_gap_eV": 0.8, "density_g_per_cm3": 5.23, "volume_Å3_per_atom": 33.89, "magnetic_order": "none", "formation_energy_with_spin_orbit_eV_per_atom": -0.884, "band_gap_with_spin_orbit_eV": 0.28, "least_direct_gap_with_spin_orbit_eV": 0.67, "dimensions_of_bonding": 3, "is_polar": false, "nearest_neighbours_Å": {"Sn–P": 2.6, "Sr–P": 2.94, "Sn–Bi": 2.97}, "neighbours": {"Sr1": "2 P at 3.03 Å (96° apart) and 4 Bi (2 at 3.54, 1 at 3.56 and 1 at 3.59 Å)", "Sr2": "3 P (1 at 2.94 and 2 at 3.06 Å) [SrP₃, with angles of 95 and 97°]", "Sn": "1 P at 2.60 Å and 2 Bi at 2.97 Å", "Bi": "2 Sn at 2.97 Å (98° apart) and 4 Sr (2 at 3.54, 1 at 3.56 and 1 at 3.59 Å)", "P": "1 Sn at 2.60 Å and 5 Sr (1 at 2.94, 2 at 3.03 and 2 at 3.06 Å) [PSnSr₅ octahedron, angles 75 to 111°]"}, "shortest_distances_of_other_pairs_Å": {"Sr–Sn": 3.42, "Sr–Sr": 3.98}, "lowest_mixture_of_other_formulas": [{"formula": "SrSnP", "space_group": "P4/nmm", "share_of_atoms": 0.6, "formation_energy_eV_per_atom": -0.893, "structure_is_from": "the Materials Project"}, {"formula": "Sr11Bi10", "space_group": "I4/mmm", "share_of_atoms": 0.323, "formation_energy_eV_per_atom": -1.06, "structure_is_from": "the Materials Project"}, {"formula": "Sr2Bi3", "space_group": "Pnna", "share_of_atoms": 0.077, "formation_energy_eV_per_atom": -0.855, "structure_is_from": "the Materials Project"}], "energy_above_that_mixture_meV_per_atom": 54}, "structure": {"cell": {"a": 7.124, "b": 4.492, "c": 10.996, "beta": 105.62}, "sites": [["Sr", "2e", 0.1285, 0.25, 0.3648], ["Sr", "2e", 0.7746, 0.25, 0.0107], ["Sn", "2e", 0.3424, 0.25, 0.7804], ["Bi", "2e", 0.6381, 0.25, 0.3923], ["P", "2e", 0.0013, 0.25, 0.8238]], "relaxed_in": "r²SCAN+rVV10", "before_relaxation": {"source": "a calculated one from the Alexandria database", "space_group": "P2_1/m", "cell": {"a": 7.183, "b": 4.538, "c": 11.044, "beta": 104.57}, "sites": [["Sr", "2e", 0.1173, 0.25, 0.3606], ["Sr", "2e", 0.775, 0.25, 0.0112], ["Sn", "2e", 0.3493, 0.25, 0.7786], ["Bi", "2e", 0.631, 0.25, 0.3977], ["P", "2e", 0.0077, 0.25, 0.8255]]}}, "notes_on_the_results": {"notes": ["DFT reaches this structure both by itself and after a learned potential has taken the relaxation's first steps. No distortion of lower symmetry was looked for, except any that an order of spins or orbitals brings, so the crystal may be unstable against one.", "With a gap as narrow as this crystal's, r²SCAN+rVV10 can put the wrong valley lowest, as it does in Ge.", "Through its 2 P, Sr1 shares an edge with 1 Sr, and corners with 6 Sr (Sr–P–Sr 96 to 165°). Through its 3 P, Sr2 shares edges with 3 Sr, and corners with 6 Sr (Sr–P–Sr 95 to 165°). That count leaves out Sn and Bi.", "The formation energy is relative to fcc Sr (ferromagnetic in r²SCAN+rVV10, unlike the real metal; the moments lower that metal by about 8 meV per Sr atom), grey Sn, rhombohedral Bi and black P (measured enthalpies usually start from red P or else from white P, which lies higher).", "No moments survive from a start with parallel spins.", "The band gap is indirect, from Γ to the zone-boundary point k = (0.5, 0, 0). The least direct gap lies at a point near k = (0.35, 0, −0.05). Here k is in the reciprocal axes of the conventional cell."]}, "run_times": {"relaxation_and_ground_state": ["The learned potential PET-MAD, first guess at the structure, which DFT may not use (10 atoms): 11 s on 4 vCPUs (AMD EPYC).", "r²SCAN+rVV10 single point, 3 runs (10 atoms, 36 k-points): from 10 s to 24 s (spin-polarised) on 4 vCPUs (AMD EPYC), summing to 48 s.", "r²SCAN+rVV10 single point (10 atoms, 120 k-points): 10 s on 16 vCPUs (AMD EPYC).", "r²SCAN+rVV10 relaxation, 2 runs (10 atoms, 6 steps): 14 s (60 k-points) and 17 s (36 k-points) on 16 vCPUs (AMD EPYC).", "r²SCAN+rVV10 single point with band energies, 2 runs (10 atoms, 72 k-points): 9 s (bands at 47 k-points) and 15 s (bands at 124 k-points) on 16 vCPUs (AMD EPYC).", "r²SCAN+rVV10 single point with band energies (10 atoms, 72 k-points, bands at 11 k-points): 14 s on 4 vCPUs (AMD EPYC).", "r²SCAN+rVV10+SOC single point with band energies, 2 runs (10 atoms, 36 k-points): 13 s (with a search for the band edges over many further k-points) and 15 s (bands at 14 k-points) on 16 vCPUs (AMD EPYC).", "Together these used 30 vCPU-minutes."]}}